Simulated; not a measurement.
{"formula": "TlAmBr3", "space_group": "Cmcm", "property": "relaxed structure and formation energy", "method": {"name": "r²SCAN+rVV10", "program": "dft", "known_error": "On compounds of Pa to Cm in our tests, with or without rVV10, it missed over 50 measured formation enthalpies by 0.07 to 0.08 eV per atom and 147 volumes by 2.2% on average."}, "notes": ["DFT took every step of the relaxation. No distortion of lower symmetry was looked for, except any that an order of spins or orbitals brings, so the crystal may be unstable against one.", "The values with spin–orbit coupling rest on a further run, with no atom moved and the spins started along c. All the others leave it out. With Pa to Cm we haven't tested the coupling's effect on the formation energy against measurement, and it can differ much between functionals and between programs.", "The hull is built from a list of measured and predicted phases of these elements, in the same method. Most of those were relaxed by a learned potential and then loosely by DFT, which in a few left the potential's cell as it was.", "In our tests the cohesive energies of Th to Cm missed by up to 1 eV per atom.", "Without spin–orbit coupling, which lowers free atoms of Tl, Pb, Bi and Po, the cohesive energy is too high.", "The density takes Am's mass number as 243.", "A label such as Br1 counts that element's sites, in the structure's order.", "Our list of phases has no other structure of this formula, so none was compared.", "Nearly all the compounds of Am from which the hull is built are copies of like elements' compounds, so a missing competing phase is likelier than usual.", "A partly filled 5f shell has several states in r²SCAN, and a calculation can end in one that is up to 0.1 eV per atom above the lowest, with another gap and another ranking of the magnetic orders. In our tests against measurement, r²SCAN bound trivalent americium too weakly, by about 0.8 eV for each Am atom, and tetravalent by 0.4. So it can make americium divalent where it really isn't.", "The moments on americium are the spins alone, without the orbital moment. In trivalent americium, the usual kind, the orbital moment cancels the spin, so americium may really have no moment.", "Americium has no stable isotope, so this crystal is radioactive.", "With spin–orbit coupling a gap in r²SCAN+rVV10 is usually too narrow, so it needn't be nearer the real one than the gap without.", "r²SCAN+rVV10 can choose the wrong magnetic order, or give one to a crystal that really has none."], "caution": "Some of these results are doubtful; see the notes after them.", "values": {"formation_energy_eV_per_atom": -1.611, "energy_above_hull_meV_per_atom": 40, "cohesive_energy_eV_per_atom": 3.5, "band_gap_eV": 0.47, "gap_is_direct": false, "least_direct_gap_eV": 0.48, "density_g_per_cm3": 6.76, "volume_Å3_per_atom": 33.78, "magnetic_order": "ferromagnetic", "kind_of_order_is_decided_in_this_method": false, "net_moment_μB_per_formula_unit": 7.0, "formation_energy_with_spin_orbit_eV_per_atom": -1.531, "band_gap_with_spin_orbit_eV": 0.0, "dimensions_of_bonding": 3, "is_polar": false, "nearest_neighbours_Å": {"Am–Br": 2.97, "Tl–Br": 3.27}, "neighbours": {"Tl": "8 Br (2 at 3.27, 4 at 3.42 and 2 at 3.71 Å)", "Am": "6 Br (2 at 2.97 and 4 at 3.01 Å) [AmBr₆ octahedron, angles 87 to 93°]", "Br1": "2 Am at 2.97 Å and 2 Tl at 3.27 Å", "Br2": "2 Am at 3.01 Å (93° apart) and 3 Tl (2 at 3.42 and 1 at 3.71 Å)"}, "lowest_mixture_of_other_formulas": [{"formula": "TlAm2Br5", "space_group": "P2_1/c", "share_of_atoms": 0.8, "formation_energy_eV_per_atom": -1.825, "structure_is_by_analogy": true}, {"formula": "TlBr", "space_group": "Pm-3m", "share_of_atoms": 0.2, "formation_energy_eV_per_atom": -0.954, "structure_is_from": "the Materials Project"}], "energy_above_that_mixture_meV_per_atom": 40}, "structure": {"cell": {"a": 4.37, "b": 13.938, "c": 11.09}, "sites": [["Tl", "4c", 0, 0.2496, 0.25], ["Am", "4a", 0, 0, 0], ["Br", "4c", 0, 0.9237, 0.25], ["Br", "8f", 0, 0.3584, 0.5551]], "relaxed_in": "r²SCAN+rVV10", "before_relaxation": {"source": "a guess, made by putting other elements into another crystal's structure, with its cell estimated from like compounds, by learned potentials and a fit to DFT's volumes", "space_group": "Cmcm", "cell": {"a": 4.423, "b": 14.561, "c": 11.164}, "sites": [["Tl", "4c", 0, 0.2521, 0.25], ["Am", "4a", 0, 0, 0], ["Br", "4c", 0, 0.9202, 0.25], ["Br", "8f", 0, 0.3632, 0.5583]]}}, "notes_on_the_results": {"notes": ["Through its 8 Br, Tl shares faces with 2 Tl, edges with 4 Tl and 6 Am, and corners with 4 Am. Through its 6 Br, Am shares edges with 6 Tl and 2 Am, and corners with 4 Tl and 2 Am (Am–Br–Am 138°).", "The formation energy is relative to hcp Tl, double hcp Am (antiferromagnetic in r²SCAN+rVV10, unlike the real metal) and solid Br₂.", "The relaxed crystal is itself among the listed phases, one built by analogy with a form of TlCaBr₃.", "The magnetic order is undecided, since the lowest states are too close to rank with confidence.", "The gap depends on the order: in r²SCAN+rVV10 and on the same k-points, another state, with opposed spins and no net moment, has a gap that is 0.14 eV wider.", "The band gap is indirect, from Γ to the zone-boundary point k = (0, 1, 0). Both edges of the gap belong to the majority spin. The least direct gap within one spin lies at the zone-boundary point k = (0, 1, 0). r²SCAN puts the filled 5f levels of americium too high and the empty ones too low, so the real gap may be much wider than r²SCAN's, as it was by 1.5 to 2 eV in our tests of three dioxides. Here k is in the reciprocal axes of the conventional cell.", "With spin–orbit coupling any gap is at most 0.01 eV."]}, "run_times": {"relaxation_and_ground_state": ["r²SCAN+rVV10 single point, 3 runs (10 atoms, spin-polarised): from 31 s (80 k-points, light settings) to 1.7 min (81 k-points, light settings) on 4 vCPUs, summing to 3.6 min.", "r²SCAN+rVV10 single point, 12 runs (spin-polarised): from 17 s (20 atoms, 40 k-points, light settings) to 3.5 min (40 atoms, 32 k-points, light settings) on 16 vCPUs, summing to 10 min.", "r²SCAN+rVV10 relaxation, 5 runs (spin-polarised): from 79 s (10 atoms, 108 k-points, 2 steps) to 4.1 min (10 atoms, 81 k-points, 10 steps) on 16 vCPUs (Intel Xeon), summing to 12 min.", "r²SCAN+rVV10 single point with band energies, 3 runs (10 atoms, spin-polarised): from 17 s (48 k-points, bands at 12 k-points) to 72 s (160 k-points, bands at 83 k-points) on 16 vCPUs, summing to 1.9 min.", "r²SCAN+rVV10+SOC single point with band energies (10 atoms, 48 k-points, bands at 12 k-points): 4.2 min on 16 vCPUs (Intel Xeon).", "Together these used 8.0 vCPU-hours."]}}